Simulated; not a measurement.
{"subject": "Segregation of Ti to the coincidence interface of W(001) with TiN(001)", "series": ["Guests at the coincidence interface of W(001) with TiN(001), in which the guest changes", "Ti at the interfaces of W (bcc), in which the other material or the faces that meet changes"], "method": "Plane-wave PAW r²SCAN, at a cutoff of 510 eV, with no spin–orbit coupling, zero-point energy or entropy. The periodic cell has 143 sites and one guest for every 0.80 nm² of the interface, 9.0 Å from its images. Its size is fixed, and its second interface, whose atoms are held, is 14.6 Å away across the W. The learned potential PET-MAD proposed forms at the interface from 30 starts. r²SCAN relaxed 7 of those forms, mostly the likeliest to be lowest. The perfect crystal, in a cell of 128 sites, was searched likewise. The starts had the guest both on sites and in holes, and an atom that it replaces goes to the perfect crystal. The interface has more symmetry than the whole cell, so some of the forms that were relaxed may be near copies. Only the lowest of any that match is listed. A guest beside a vacancy wasn't tried, and a large one may lie lower there. Nor was it tried on the sites of the TiN or inside that, where it may lie lower. Relaxations ran to 0.015 eV/Å, looser than the program's default, on 5 k-points with a Gaussian smearing of 0.25 eV. Each energy is a single point on 30 k-points, at a smearing of 0.15 eV, with a search for lower electronic states, extrapolated to no smearing. In those the program solves a few k-points and interpolates to the rest, which isn't its default, and the search's trials take a coarser mesh. The other cells' meshes are about as dense. The other methods are such single points on r²SCAN's lowest structures, scaled to their own volume of W: PBEsol (480 eV, lengths × 0.9952) and RPBE (480 eV, lengths × 1.0091). Neighbours are an element's atoms up to 1.25 times as far as its nearest. A segregation energy is a form's energy less that of the guest's lowest form in the perfect crystal, so a negative one means that the interface binds it. Whether the guest would dissolve or precipitate isn't tested.", "known_errors": "In our tests on 6 cases at interfaces, twice the area moved the lowest segregation energy by 0.04 eV on average (8% of the mean size, and at most 0.11 eV), and the change in the work of separation by 0.07 eV on average (8% of the mean size, and at most 0.18 eV). Harder searches on other potentials found a form over 0.05 eV lower, in the bulk or at the interface, in none of 20 random cases, and on the faces in 4 of 20. None of those tests had a compound wire or SiO2. ", "lab_check": "Too few measurements could be compared to pass or fail our segregation energies at interfaces. Against the only one, a loosely measured enthalpy at Al's interface with Al₂O₃, r²SCAN bound the guest too weakly, by 57% of the measured size.", "clean_interface": {"method": "r²SCAN", "surface_cells_of_wire_and_partner": [8, 9], "angle_between_their_shortest_lattice_vectors_deg": 45.0, "wire_strain_percent": 0, "partner_principal_strains_percent": [-0.2, -0.2], "wire_thickness_A": 14.6, "partner_thickness_A": 8.7, "wire_atoms_in_a_full_layer": 8, "wire_atoms_added_at_the_interface": -1, "wires_outer_layers": [{"atoms": 7, "spacing_from_the_partners_first_layer_A": 2.14}], "pairs_across_the_interface": {"W-N": {"shortest_A": 2.17, "within_2.8_A": {"pairs_per_nm2": 8.7, "mean_A": 2.23}}, "W-Ti": {"shortest_A": 2.57, "within_3.86_A": {"pairs_per_nm2": 39.8, "mean_A": 3.21}}}, "work_of_separation_J_m2": 2.54, "parted_face": "The faces keep the interface's own arrangement or number of atoms, so they aren't both perfect.", "work_of_adhesion_against_a_perfect_face_J_m2": 2.47, "work_of_parting_one_layer_within_the_wire_J_m2": 5.62, "found_by": "learned potentials' searches over translations and the number of the wire's atoms, with the lowest forms relaxed in r²SCAN. The orientation and termination were chosen, and the interface was kept sharp."}, "in_the_perfect_crystal": [{"form": "in place of W", "r²SCAN": {"site_without_the_guest": {"neighbours": "14 W at a mean 2.92 Å", "Voronoi_volume_A3": 15.9}, "guest_to_neighbours_A": {"W": [2.75, 2.75, 2.75, 2.75, 2.75, 2.75, 2.75, 2.75, 3.16, 3.16, 3.16, 3.16, 3.16, 3.16]}, "guest_Voronoi_volume_A3": 16.0, "largest_move_of_the_host_A": 0.01, "guest_Bader_charge_e": 1.28, "guest_Hirshfeld_moment_muB": 0.0}, "PBEsol": {"guest_Hirshfeld_moment_muB": 0.0}, "RPBE": {"guest_Hirshfeld_moment_muB": 0.0}}], "at_the_interface": [{"form": "in place of W, 1.1 Å from the plane (the tightest site)", "r²SCAN": {"site_without_the_guest": {"neighbours": "2 N at a mean 2.64 Å, 8 W at a mean 2.93 Å and 2 Ti at a mean 2.65 Å", "Voronoi_volume_A3": 15.7}, "guest_to_neighbours_A": {"N": [2.39, 2.54], "Ti": [2.57, 2.63], "W": [2.75, 2.78, 2.81, 2.85, 3.06, 3.07, 3.21, 3.28, 3.29]}, "guest_Voronoi_volume_A3": 15.7, "largest_move_of_the_host_A": 0.17, "guest_Bader_charge_e": 1.15, "guest_Hirshfeld_moment_muB": 0.0, "segregation_energy_eV": -0.34}, "PBEsol": {"guest_Hirshfeld_moment_muB": 0.0}, "RPBE": {"guest_Hirshfeld_moment_muB": 0.0}}, {"form": "in place of W, 1.1 Å from the plane", "r²SCAN": {"site_without_the_guest": {"neighbours": "1 N at a mean 2.17 Å, 7 W at a mean 2.87 Å and 3 Ti at a mean 2.94 Å", "Voronoi_volume_A3": 16.2}, "guest_to_neighbours_A": {"N": [2.12], "Ti": [2.55, 3.09, 3.09], "W": [2.57, 2.57, 2.98, 2.98, 3.05, 3.06, 3.18]}, "guest_Voronoi_volume_A3": 16.6, "largest_move_of_the_host_A": 0.04, "guest_Bader_charge_e": 1.1, "guest_Hirshfeld_moment_muB": 0.0, "segregation_energy_eV": -0.31}}, {"form": "in place of W, 1.1 Å from the plane", "r²SCAN": {"site_without_the_guest": {"neighbours": "1 N at a mean 2.18 Å, 7 W at a mean 2.90 Å and 2 Ti at a mean 2.78 Å", "Voronoi_volume_A3": 16.4}, "guest_to_neighbours_A": {"N": [2.13], "Ti": [2.58, 2.91], "W": [2.59, 2.68, 2.85, 2.96, 3.06, 3.18, 3.23]}, "guest_Voronoi_volume_A3": 16.7, "largest_move_of_the_host_A": 0.12, "guest_Bader_charge_e": 1.13, "guest_Hirshfeld_moment_muB": 0.0, "segregation_energy_eV": -0.26}}, {"form": "in place of W, 1.1 Å from the plane", "r²SCAN": {"site_without_the_guest": {"neighbours": "1 N at a mean 2.17 Å, 6 W at a mean 2.84 Å and 4 Ti at a mean 3.06 Å", "Voronoi_volume_A3": 16.9}, "guest_to_neighbours_A": {"N": [2.12], "W": [2.69, 2.69, 2.73, 2.73, 3.09, 3.28], "Ti": [2.91, 3.05, 3.05, 3.18]}, "guest_Voronoi_volume_A3": 17.1, "largest_move_of_the_host_A": 0.04, "guest_Bader_charge_e": 1.21, "guest_Hirshfeld_moment_muB": 0.0, "segregation_energy_eV": -0.13}}, {"form": "in place of W, 2.6 Å from the plane (the roomiest site)", "r²SCAN": {"site_without_the_guest": {"neighbours": "12 W at a mean 2.91 Å", "Voronoi_volume_A3": 17.5}, "guest_to_neighbours_A": {"W": [2.64, 2.65, 2.77, 2.78, 2.78, 2.79, 2.81, 3.12, 3.14, 3.17, 3.2, 3.21]}, "guest_Voronoi_volume_A3": 17.9, "largest_move_of_the_host_A": 0.05, "guest_Bader_charge_e": 1.25, "guest_Hirshfeld_moment_muB": 0.0, "segregation_energy_eV": 0.3}}], "lowest_form": {"segregation_energy_eV": {"r²SCAN": -0.34, "PBEsol": -0.29, "RPBE": -0.31}, "agreement": "The methods agree on the sign. In r²SCAN, PBEsol and RPBE the interface binds the guest. They span 0.05 eV, or 15% of the largest."}, "cohesion": {"method": "The cell is parted between its two materials by 13 Å of vacuum, with a dipole correction, and relaxed. The change in the work of separation is the guest's energy on the faces less that in its lowest form at the interface (Rice and Wang's measure), so a positive one strengthens it and a negative one embrittles it. This is ideal brittle parting, with no plasticity, and it matters only as far as the guest gathers there. r²SCAN relaxed 5 of the potential's forms on the faces. The two materials stay joined at the cell's second interface.", "lab_check": "This sort missed its lab check, of the sign of a guest's effect on adhesion. With the guest in the lowest form that counted on either face, r²SCAN (in some cases r²SCAN+rVV10) had the right sign in 12 of 13 cases where it lowers a measured adhesion, and in 6 of 11 where it raises one (3 of 11 before we found values on oxides' faces unsound, and stopped counting them). With the guest kept on the wire's face those were 9 of 13 and 9 of 11. Most of the measurements are loose, and a bare face can be far more reactive than a real one.", "with_the_guest_on_the_face_of_the_wire": {"form": "added, in the outermost plane of the face of W", "r²SCAN": {"guest_to_neighbours_A": {"W": [2.64, 2.76, 2.76, 2.85, 2.95, 2.96, 3.17]}, "largest_move_of_the_host_A": 0.24, "guest_Bader_charge_e": 1.11, "guest_Hirshfeld_moment_muB": 0.6, "change_in_work_function_eV": 0.04, "segregation_energy_eV": -0.99}, "PBEsol": {"guest_Hirshfeld_moment_muB": 0.0}, "RPBE": {"guest_Hirshfeld_moment_muB": 0.0}, "change_in_work_of_separation_eV_per_guest": {"r²SCAN": -0.64, "PBEsol": -0.57, "RPBE": -0.51}, "at_this_coverage": {"r²SCAN": {"J_m2": -0.13, "percent_of_the_clean_work": -5.0}}, "agreement": "The methods agree on the sign. In r²SCAN, PBEsol and RPBE it lowers the work of separation of the interface. They span 0.13 eV, or 20% of the largest."}, "with_the_guest_on_the_face_of_the_other_material": {"form": "added, 1.9 Å beyond the outermost plane of the face of TiN", "r²SCAN": {"guest_to_neighbours_A": {"N": [1.9]}, "largest_move_of_the_host_A": 0.11, "guest_Bader_charge_e": 0.38, "guest_Hirshfeld_moment_muB": 1.28, "change_in_work_function_eV": -0.01, "segregation_energy_eV": 3.04}, "PBEsol": {"guest_Hirshfeld_moment_muB": 1.24}, "RPBE": {"guest_Hirshfeld_moment_muB": 1.27}, "change_in_work_of_separation_eV_per_guest": {"r²SCAN": 3.38, "PBEsol": 3.61, "RPBE": 3.41}, "at_this_coverage": {"r²SCAN": {"J_m2": 0.67, "percent_of_the_clean_work": 26.5}}, "agreement": "The methods agree on the sign. In r²SCAN, PBEsol and RPBE it raises the work of this parting, which isn't the easiest. They span 0.23 eV, or 6% of the largest."}}, "structure": {"about": "The lowest form at the interface, relaxed in r²SCAN, in Å, from the guest outwards. The interface is normal to z.", "cell": [[6.338, 6.338, 0.0], [-6.338, 6.338, 0.0], [-0.325, -0.159, 23.253]], "atoms": "Ti 0.00 0.00 0.00; N -0.87 0.97 2.00; N 1.14 -1.04 2.02; Ti -1.02 -1.17 2.06; Ti 1.23 1.09 2.05; W 1.55 1.51 -1.70; W -1.65 1.52 -1.63; W 1.55 -1.68 -1.63; W -1.64 -1.67 -1.62; W 3.06 0.14 -0.15; W 0.25 3.05 -0.15; W -0.06 -0.08 -3.21; W -3.27 -0.25 -0.15; W -0.18 -3.28 -0.16; N -3.06 -1.03 1.87; Ti -2.98 1.10 2.10; N 1.14 3.14 1.83; N -0.88 -3.21 1.90; N 3.28 0.98 1.85; Ti -0.99 3.15 2.09; Ti 1.25 -3.16 2.09; Ti 3.37 -1.15 2.09; Ti -0.88 1.00 4.09; Ti 1.17 -1.05 4.07; N -0.92 -1.09 4.14; N 1.21 1.04 4.11; W -3.22 3.07 -0.16; W -0.05 3.09 -3.26; W 3.12 -0.08 -3.26; W -3.22 -0.08 -3.25; W -0.05 -3.25 -3.25; N -3.04 3.14 1.99; Ti -3.05 -3.20 1.89; W 1.55 4.65 -1.68; W 4.68 1.51 -1.64; Ti -3.04 -1.08 4.06; W -1.65 4.65 -1.62; N -3.03 1.02 4.16; Ti 1.19 3.14 4.04; N -0.91 3.14 4.13; Ti -0.91 -3.20 4.10; W -4.83 1.48 -1.61; W 1.53 1.51 -4.85; W -1.64 1.51 -4.82; W 1.52 -1.66 -4.81; Ti 3.31 1.02 4.04; W -1.64 -1.65 -4.83; N 1.19 -3.19 4.17; N 3.31 -1.07 4.14; W 3.12 3.09 -3.24; W -3.23 3.08 -3.24; Ti -5.11 -1.13 1.99; N -5.11 1.07 2.14; Ti -0.98 -5.25 2.00; N -0.87 5.32 1.97; N -3.03 -3.20 4.00; Ti -3.04 3.14 4.16; W -0.13 6.12 -0.12; N -0.92 1.02 6.24; W -0.06 -0.07 -6.40; Ti -0.89 -1.07 6.25; Ti 1.21 0.99 6.25; N 1.20 -1.11 6.26; N -5.14 -1.09 4.09; Ti -5.17 1.00 4.09; Ti -0.88 5.29 4.10; N -0.92 -5.30 4.13; W 1.53 4.68 -4.84; W 4.70 1.51 -4.83; W 4.69 -1.66 -4.81; W 1.53 -4.82 -4.80; N -3.02 -1.09 6.21; Ti -0.90 3.12 6.21; N 1.21 3.14 6.18; N -0.91 -3.20 6.22; Ti -3.06 1.01 6.28; W 6.28 -0.08 -3.23; W -0.06 3.10 -6.41; W 3.11 -0.07 -6.41; N 3.33 1.03 6.21; Ti 3.29 -1.06 6.25; W -0.06 -3.24 -6.40; W -3.23 -0.07 -6.41; Ti 1.20 -3.21 6.32; Ti -3.04 -3.22 6.18; N -3.03 3.14 6.25; W 3.11 3.10 -6.40; W 3.11 -3.24 -6.40; Ti -5.13 -1.04 6.26; N -5.14 1.04 6.29; N -0.91 5.25 6.22; W 1.52 -1.64 -7.98; Ti -0.88 -5.32 6.29; W 1.52 1.53 -8.01; W -1.64 1.53 -7.99; W -1.65 -1.64 -7.99; N 1.20 1.06 8.17; Ti -0.97 1.06 8.34; N -0.88 -1.03 8.41; Ti 1.21 -1.17 8.43; Ti -2.98 -1.15 8.31; Ti -0.99 -3.14 8.27; Ti 1.21 3.14 8.27; W 6.28 -0.07 -6.40; N -0.88 3.13 8.40; N -3.05 0.95 8.42; Ti 3.39 1.06 8.35; N 3.29 -1.03 8.40; N 1.20 -3.24 8.66; Ti -2.95 3.19 8.30; W 4.69 1.52 -7.99; W 1.52 4.69 -8.01; W 4.69 -1.64 -7.99; W 1.52 -4.82 -7.96; N -3.05 -3.21 8.38; W -0.07 -0.04 -9.56; N -5.13 -1.14 8.21; Ti -0.95 5.19 8.31; Ti -5.13 1.05 8.44; N -0.87 -5.38 8.44; W 3.11 -0.04 -9.57; W -0.05 3.12 -9.58; W -0.08 -3.22 -9.54; W -3.22 -0.07 -9.56; W 3.09 3.12 -9.57; W 3.12 -3.22 -9.54; W -0.42 -0.33 10.54; W 2.80 -0.33 10.53; W -0.44 2.98 10.54; W -3.59 0.00 10.56; W -0.17 -3.44 10.66; W 2.83 2.98 10.53; W 1.51 -1.60 -11.11; W -1.63 1.54 -11.18; W 6.27 -0.07 -9.56; W 1.52 1.53 -11.23; W -1.66 -1.64 -11.20; W 2.54 -3.42 10.67; W 1.52 -4.82 -11.05; W 5.98 -0.01 10.58; W 4.67 1.54 -11.18; W 4.70 -1.64 -11.20; W 1.52 4.71 -11.22"}, "run_times": ["relaxations with the learned potential PET-MAD, which propose the guest's sites, 3 runs (128 to 143 atoms): 67 to 153 s each on 16 vCPUs (AMD EPYC, Intel Xeon).", "r²SCAN relaxation, 13 runs (128 to 143 atoms): 126 to 862 s each on 8 vCPUs (AMD EPYC, AMD EPYC 9755, Intel Xeon).", "r²SCAN single point, with a search for lower electronic states, in the DFT code, 10 runs (128 to 143 atoms): 486 to 2,908 s each on 16 vCPUs (AMD EPYC, AMD EPYC 9755, Intel Xeon).", "PBEsol stresses of the perfect crystal, for its lattice, in the DFT code (1 atoms): 4 s on 16 vCPUs (AMD EPYC).", "PBEsol single point, with a search for lower electronic states, in the DFT code, 3 runs (128 to 143 atoms): 142 to 587 s each on 16 vCPUs (Intel Xeon).", "RPBE stresses of the perfect crystal, for its lattice, in the DFT code (1 atoms): 5 s on 16 vCPUs (AMD EPYC).", "RPBE single point, with a search for lower electronic states, in the DFT code, 2 runs (128 to 143 atoms): 349 to 552 s each on 16 vCPUs (AMD EPYC).", "RPBE single point, with a search for lower electronic states, in the DFT code, 6 runs (128 to 144 atoms): 15 to 68 s each on one H100.", "PBEsol single point, with a search for lower electronic states, in the DFT code, 5 runs (143 to 144 atoms): 30 to 63 s each on one H100.", "r²SCAN relaxation, 3 runs (143 to 144 atoms): 21 to 43 s each on one H100.", "r²SCAN relaxation, 5 runs (143 to 144 atoms): 442 to 961 s each on 16 vCPUs (AMD EPYC, Intel Xeon).", "r²SCAN single point, with a search for lower electronic states, in the DFT code, 5 runs (143 to 144 atoms): 77 to 151 s each on one H100."]}